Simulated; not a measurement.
{"formula": "Be2SiO4", "space_group": "R-3", "property": "the elastic constants, and the bulk, shear and Young's moduli", "method": {"name": "small strains, starting from the crystal as relaxed in rVV10", "program": "VASP 6.6.1", "run_in": "rVV10", "as_run": ["VASP strained the relaxed crystal, in rVV10."], "in_general": "The cell is strained slightly along each independent direction, its atoms are relaxed, and the elastic constants are read from the stresses, in the ground state's own method and magnetic order. The moduli are Hill's means for a dense polycrystal at 0 K. They say how a perfect crystal gives at first, and nothing of when it yields or breaks. Our DFT code, VASP or ABINIT gives the forces and stresses, and our own scripts fit the constants to them. Outside our DFT code they also relax the atoms, and they correct VASP's stress for its cutoff."}, "notes": ["VASP strained the relaxed crystal, in rVV10."], "structure": {"cell": {"a": 12.588, "c": 8.337}, "sites": [["Be", "18f", 0.0158, 0.2101, 0.4156], ["Be", "18f", 0.0172, 0.2113, 0.0844], ["Si", "18f", 0.0159, 0.2113, 0.7499], ["O", "18f", 0.0001, 0.6671, 0.5835], ["O", "18f", 0.0867, 0.2086, 0.5845], ["O", "18f", 0.0877, 0.2094, 0.2498], ["O", "18f", 0.0874, 0.2095, 0.9155]], "relaxed_in": "rVV10", "starting_structure": "a measured one from the Crystallography Open Database"}, "values": {"bulk_modulus_in_GPa": 177, "shear_modulus_in_GPa": 96, "Young's_modulus_in_GPa": 244}, "notes_on_the_results": {"notes": ["Elastic constants in GPa (atoms relaxed under strains of about 1%, x along a and y in the plane of a and b): C₁₁ = 310, C₁₂ = 130, C₁₃ = 85.7, C₃₃ = 375, C₄₄ = 84.4, C₁₄ = 0.2, C₁₅ = 0.0.", "A polycrystal, by Hill's mean: bulk modulus 177 GPa, shear modulus 96.1 GPa, Young's modulus 244 GPa, Poisson's ratio 0.27."]}, "run_times": {"this_calculation": ["The learned potential PET-OMat, finite-difference Hessian to precondition DFT's relaxation, 5 runs (42 atoms): 12 to 25 s each on 4 vCPUs (AMD EPYC), summing to 1.9 min.", "VASP, rVV10 relaxation in a fixed cell for the elastic constants, 5 runs (42 atoms, 4×4×4 k-mesh): from 4.1 min (2 steps) to 16 min (3 steps) on 32 vCPUs (AMD EPYC), summing to 60 min.", "Together these used 32 vCPU-hours."]}}